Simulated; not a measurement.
{"material": "amorphous Sb₃₉As₂₂Te₃₉", "nominal_atomic_percent": {"As": 22.0, "Sb": 39.0, "Te": 39.0}, "how_its_cells_were_made": "A learned potential (a NEP) cooled 6 melts of about 100 atoms (starting temperature 1200 K) at 0.7 to 2.1 K/ps, under 0.3 GPa, and another, PET-MAD, annealed them. VASP, in r²SCAN+rVV10 without spin, then relaxed each glass's atoms and volume at 0 K. The melts were cooled under a load, which was chosen to bring six trial glasses near their measured densities. So fast a quench leaves more disorder than a real glass has, and the composition may really crystallise or unmix.", "cell": "Number 6 of 6. One cell's values scatter about the glass's.", "atoms_in_the_cell": {"As": 22, "Sb": 40, "Te": 40}, "structure": {"method": "A learned potential's quench, last relaxed in r²SCAN+rVV10 by our DFT code.", "cubic_cell_side_angstrom": 14.969, "positions_angstrom": {"As": [[10.91, 6.69, 9.44], [8.51, 10.91, 6.89], [10.73, 4.95, 7.69], [7.51, 12.44, 1.33], [8.35, 14.26, 14.78], [9.11, 14.33, 9.68], [7.21, 14.57, 6.65], [1.51, 2.45, 1.69], [6.64, 14.24, 9.49], [10.72, 13.75, 14.26], [9.5, 1.69, 8.9], [0.65, 0.59, 9.47], [2.48, 14.62, 10.85], [12.74, 3.86, 2.02], [8.56, 10.19, 9.21], [2.96, 12.96, 9.01], [3.85, 2.7, 2.5], [3.12, 3.17, 11.35], [4.2, 1.26, 10.2], [10.41, 4.68, 2.02], [4.68, 4.41, 0.93], [12.79, 3.7, 8.36]], "Sb": [[4.73, 0.58, 1.08], [3.76, 11.57, 2.63], [13.8, 13.46, 10.18], [6.95, 13.66, 4.09], [13.45, 6.47, 10.29], [12.07, 1.15, 8.21], [10.19, 4.4, 11.13], [10.43, 12.16, 12.04], [2.53, 8.19, 4.78], [1.85, 14.71, 7.23], [0.33, 8.93, 13.59], [4.03, 5.2, 9.74], [0.73, 3.19, 10.08], [14.02, 10.86, 7.11], [5.2, 10.99, 6.46], [0.11, 10.26, 2.44], [9.08, 8.62, 2.77], [13.8, 3.82, 5.85], [14.64, 7.8, 4.7], [4.15, 9.54, 11.09], [6.34, 4.31, 7.94], [13.58, 9.23, 11.27], [7.46, 7.7, 8.69], [9.2, 10.5, 0.54], [10.65, 9.21, 6.79], [5.09, 12.4, 0.13], [5.6, 5.41, 12.35], [14.24, 2.47, 12.48], [14.22, 5.86, 0.79], [13.48, 0.17, 3.29], [3.25, 4.25, 5.07], [1.42, 11.66, 13.3], [9.42, 1.02, 1.58], [11.37, 12.19, 1.4], [6.46, 11.59, 10.08], [3.21, 6.55, 13.76], [6.83, 4.95, 2.5], [8.72, 4.35, 14.84], [1.85, 4.85, 7.54], [9.61, 13.36, 7.19]], "Te": [[12.94, 1.53, 0.82], [0.58, 5.45, 3.3], [5.76, 2.63, 14.26], [11.27, 7.12, 1.57], [5.45, 6.0, 4.75], [7.7, 11.64, 12.6], [11.79, 5.87, 5.44], [9.77, 2.28, 13.33], [2.39, 10.81, 5.76], [11.9, 11.4, 8.89], [14.5, 13.5, 6.19], [4.88, 8.49, 7.85], [8.59, 7.37, 5.95], [2.18, 7.33, 11.19], [12.1, 10.59, 4.78], [13.94, 13.13, 12.97], [7.07, 1.39, 3.15], [4.16, 9.85, 14.03], [12.12, 0.94, 11.15], [6.03, 10.14, 3.93], [1.0, 1.35, 4.05], [10.27, 13.93, 3.41], [2.1, 0.66, 14.77], [13.24, 9.67, 0.39], [0.98, 11.35, 9.7], [7.2, 3.47, 10.45], [7.1, 7.43, 1.15], [2.42, 8.67, 1.96], [12.68, 4.88, 12.67], [5.73, 14.92, 11.94], [6.51, 8.06, 11.75], [8.37, 1.93, 6.5], [4.11, 14.08, 4.07], [1.1, 12.59, 1.07], [0.21, 7.23, 7.49], [4.28, 2.47, 7.04], [1.3, 4.47, 14.21], [9.34, 6.35, 12.95], [11.1, 9.44, 12.59], [11.89, 1.87, 4.94]]}}, "density": {"method": "The volume that VASP's r²SCAN+rVV10 gave after the learned potential's quench.", "known_error": "It was about 4% under the measured density in 32 chalcogenide glasses and films.", "g_per_cm3": 5.75}, "thermal_conductivity": {"method": "Calculated by the harmonic theory of Allen and Feldman, in r²SCAN+rVV10 without spin, by our plane-wave PAW DFT code. That relaxed the cell's atoms again at its volume, to 0.003 eV/Å, and found its force constants by perturbation theory, at 300 eV and Γ. They were interpolated to 4×4×4 wavevectors. The long-ranged forces of the Born charges are left out in this cell, where the filled and empty levels at that k-point, which may be a defect's, lie within 0.5 eV, and the levels there are smeared by 0.05 eV. A mode's diffusivity sums its couplings to the others by the heat flux, and we gave that sum's delta function a Gaussian's standard deviation of 0.29 meV, which is four spacings of the lower half of the modes. The modes have Bose–Einstein statistics, and the structure is frozen at every temperature. Anharmonicity, the long free paths of sound waves, any electrons' heat and a film's interfaces are left out.", "known_error": "It usually reads low, and it failed its check on changes. For about 35 chalcogenide glasses and films at room temperature, it gave a median of about 0.75 of the measured value, and 0.6 to 1.15 for eight in ten. Most bulk selenides read about 0.7, as did Ge₂Sb₂Te₅, the best-measured film, while one laboratory's films and two Te-rich glasses mostly read high. It followed the changes among bulk Ge–Ga–Se glasses, but among like tellurides it did worse than assuming none. Other temperatures are unchecked, and many such glasses soften or crystallise below 600 K.", "cautions": ["Some of these results are doubtful; see the notes after them."], "at_300_k_w_per_m_k": 0.155, "along_x_y_and_z_at_300_k_w_per_m_k": [0.16, 0.143, 0.163], "by_temperature_w_per_m_k": {"100 K": 0.147, "150 K": 0.152, "200 K": 0.154, "250 K": 0.155, "300 K": 0.155, "400 K": 0.156, "500 K": 0.156, "600 K": 0.156}, "notes_on_the_results": {"cautions": ["In this cell, some interpolated modes away from Γ are imaginary, and are left out."]}}, "notes_on_the_results": {"remarks": ["3 of the 6 melts showed Bragg peaks at first, and ended amorphous only when cooled again, faster."]}, "run_times": ["r²SCAN+rVV10 relaxation, perturbation theory and Allen–Feldman sums in our DFT code (102 atoms): 3,052 s on 16 vCPUs (AMD EPYC)."]}